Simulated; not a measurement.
{"material": "amorphous Ti₄₉Ta₃₁Al₂₀ oxide", "nominal_atomic_percent": {"Al": 6.55, "O": 67.27, "Ta": 10.15, "Ti": 16.04}, "how_its_cells_were_made": "The learned potential PET-MAD-S 1.6 cooled 6 melts of about 100 atoms (starting temperature 3800 to 4200 K) at 84 to 93 K/ps, with its pressure corrected to DFT's, to 45% of their starting temperature, and then to 300 K in a few ps. VASP, in r²SCAN+rVV10 without spin, then relaxed each glass's atoms and volume at 0 K. Springs kept the hot anions from pairing. So fast a quench leaves more disorder than a real glass has, and the composition may really crystallise or unmix.", "cell": "Number 4 of 6. One cell's values scatter about the glass's.", "atoms_in_the_cell": {"Al": 6, "O": 66, "Ta": 10, "Ti": 16}, "structure": {"method": "A learned potential's quench, last relaxed in r²SCAN+rVV10 by our DFT code.", "cubic_cell_side_angstrom": 10.711, "positions_angstrom": {"Al": [[4.04, 2.8, 10.6], [9.01, 8.39, 8.05], [1.8, 1.46, 4.21], [2.3, 10.38, 6.42], [10.1, 1.25, 0.55], [0.34, 2.47, 6.97]], "O": [[7.9, 2.52, 2.95], [1.03, 5.06, 2.38], [7.88, 3.83, 8.72], [6.76, 9.59, 2.22], [0.25, 4.84, 9.12], [9.66, 8.66, 9.63], [7.87, 7.26, 5.15], [1.2, 9.13, 5.88], [3.36, 1.14, 0.04], [3.27, 6.3, 0.46], [5.37, 10.43, 8.79], [4.29, 4.56, 6.55], [3.02, 0.14, 4.69], [4.26, 7.8, 8.54], [6.44, 10.22, 6.17], [9.49, 1.59, 6.7], [10.43, 2.76, 1.34], [8.84, 7.23, 1.97], [0.87, 0.09, 3.26], [0.02, 8.98, 1.54], [5.66, 3.77, 3.87], [2.88, 6.93, 5.68], [5.49, 7.1, 6.49], [1.58, 1.38, 6.13], [7.06, 5.59, 3.24], [9.15, 9.67, 6.86], [0.32, 6.15, 5.61], [6.32, 6.04, 8.91], [8.99, 1.3, 9.93], [7.24, 8.27, 7.91], [5.4, 8.15, 0.25], [0.48, 2.65, 4.09], [3.63, 4.77, 2.94], [5.48, 2.61, 9.56], [4.82, 3.21, 1.45], [3.49, 9.65, 1.71], [0.64, 2.06, 8.66], [8.89, 6.18, 10.4], [2.71, 1.72, 2.53], [5.94, 5.51, 0.59], [7.5, 2.32, 5.44], [9.15, 0.31, 1.77], [9.22, 6.67, 7.54], [7.16, 1.6, 7.88], [9.89, 3.92, 6.83], [1.83, 6.34, 7.97], [1.6, 3.86, 6.87], [4.01, 9.62, 6.52], [0.94, 0.46, 0.21], [4.79, 6.91, 2.57], [7.45, 4.73, 6.13], [7.71, 3.54, 0.46], [2.08, 7.49, 3.18], [6.75, 1.12, 0.71], [9.26, 4.78, 3.78], [4.76, 1.62, 6.34], [0.89, 6.68, 0.17], [3.38, 2.15, 8.31], [3.8, 5.37, 8.96], [10.15, 8.13, 3.99], [2.1, 10.39, 8.2], [2.53, 3.74, 10.48], [5.01, 9.11, 4.01], [8.57, 10.65, 4.2], [3.13, 2.79, 4.62], [5.5, 1.08, 3.45]], "Ta": [[7.48, 5.09, 10.12], [7.33, 0.73, 2.37], [5.08, 8.71, 2.1], [1.19, 7.61, 4.87], [8.23, 0.3, 6.01], [3.23, 3.01, 6.5], [1.95, 5.38, 9.77], [5.48, 8.99, 7.59], [3.79, 6.32, 7.15], [10.03, 7.63, 0.42]], "Ti": [[4.8, 10.59, 4.93], [5.28, 1.42, 8.11], [7.33, 6.52, 6.66], [4.35, 2.64, 3.12], [1.93, 1.06, 9.25], [8.19, 3.14, 7.0], [2.54, 6.02, 2.21], [5.44, 5.17, 2.42], [8.73, 6.58, 3.62], [4.87, 6.65, 10.09], [7.5, 3.79, 4.17], [10.14, 9.83, 3.04], [7.48, 2.17, 9.97], [10.58, 3.7, 2.83], [0.07, 5.49, 7.38], [2.39, 0.35, 1.4]]}}, "density": {"method": "The volume that VASP's r²SCAN+rVV10 gave after the learned potential's quench.", "known_error": "It was 4% from the measured density (root mean square) in 45 oxide glasses and dense films.", "g_per_cm3": 5.13}, "thermal_conductivity": {"method": "Calculated by the harmonic theory of Allen and Feldman, in r²SCAN+rVV10 without spin, by our plane-wave PAW DFT code. That relaxed the cell's atoms again at its volume, to 0.003 eV/Å, and found its force constants by perturbation theory, at 500 eV and Γ. They were interpolated to 4×4×4 wavevectors, with the long-ranged forces of the Born charges. A mode's diffusivity sums its couplings to the others by the heat flux, and we gave that sum's delta function a Gaussian's standard deviation of 1.3 meV, which is four spacings of the lower half of the modes. The modes have Bose–Einstein statistics, and the structure is frozen at every temperature. Anharmonicity, the long free paths of sound waves, any electrons' heat and a film's interfaces are left out.", "known_error": "It usually reads low, and it failed its check on films. For about 55 bulk oxide glasses at room temperature, it gave a median 0.8 of the measured value, and 0.65 to 1.1 for eight in ten. About a quarter of those were measured as diffusivities, which we multiplied by our own heat capacities. For 19 oxide and nitride films the median was 0.8 too, but that range was 0.5 to 1.6, and it predicted the changes between one laboratory's films no better than assuming none. In–Zn and In–Ga–Zn oxides read 0.45 to 0.75, and no oxide of Hf or Zr could be checked. Other temperatures are nearly unchecked, and the cold values can be much lower still, as Si₃N₄'s was at 100 K.", "at_300_k_w_per_m_k": 0.865, "along_x_y_and_z_at_300_k_w_per_m_k": [0.885, 0.827, 0.883], "by_temperature_w_per_m_k": {"100 K": 0.394, "150 K": 0.565, "200 K": 0.695, "250 K": 0.792, "300 K": 0.865, "400 K": 0.96, "500 K": 1.02, "600 K": 1.05}}, "dielectric_response": {"method": "Perturbation theory in r²SCAN+rVV10 by our DFT code, on a shifted 2×2×2 mesh, with the ions' part from the harmonic modes at Γ. One soft mode can dominate that part in a cell.", "known_error": "These weren't themselves checked against measurements. In 356 oxide cells both constants were a median 2% above those of a method in VASP, whose static constant erred by about 25% against measured oxides. That one was 1.6 to 1.8 times too high for five of nine films with much La or Zr, and only 0.4 to 0.6 of the four highest measured constants, those of Nb₂O₅, SrTa₂O₆, LaLuO₃ and a bismuth borate.", "electronic_dielectric_constant": 4.41, "static_dielectric_constant": 23.8, "mean_born_charges_e": {"Al": 3.39, "O": -2.4, "Ta": 6.02, "Ti": 4.87}}, "run_times": ["r²SCAN+rVV10 relaxation, perturbation theory with a field and Allen–Feldman sums in our DFT code (98 atoms): 605 s on 16 vCPUs (AMD EPYC)."]}